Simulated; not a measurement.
{"film": "Mo", "face": "Mo(321)", "precursor": "Mo(CO)6", "co_reactants": ["H2"], "about": "A calculated cycle of thermal atomic layer deposition (ALD), in growth on one face of the film itself, so it says nothing of nucleation on another material. Its values are calculated, and use a measurement only where they say so. The precursor and the process may never have been tried, and volatility wasn't calculated. * marks an adsorbed species, (g) a gas and (s) a solid. Formulas show which atoms are joined, and no multiple bonds.", "caveat": "In rev-vdW-DF2's tests of this slab with Cl, CO and an adatom, a finer k-mesh than the energies' moved an energy of adsorption by up to 0.02 eV (0.9%), a wider cell (where the site was the same) by 0.010 eV (0.5%), and more held layers by 0.007 eV (0.4%), where the percentages are of those energies' mean size.", "series": ["Thermal ALD on Mo(321) with H2, in which the metal's precursor changes", "Thermal ALD on Mo(321) from Mo(CO)6, in which the co-reactant changes", "Thermal ALD from Mo(CO)6 and H2, in which the film or its face changes"], "conditions": "Mo(CO)6 at 10 Pa for 2 s, then H2 at 100 Pa for 10 s, each followed by 5 s in vacuum.", "method": {"slab": "The slab was cut from the crystal at rev-vdW-DF2's lattice (a = 3.149 Å), and is 8.2 Å thick, with its lowest 45% of atoms held. It has narrow (110) terraces, between close-packed steps.", "dft": "Plane-wave PAW DFT in our DFT code. Each adsorbed fragment and each step was calculated alone on a slab about 11 to 14 Å wide. Learned potentials proposed poses and paths, and rev-vdW-DF2 gave the structures and the adsorbates' harmonic vibrations. r²SCAN+rVV10, optB88-vdW and RPBE are single points on those. optB88-vdW is close kin to rev-vdW-DF2, so their agreement shows little. RPBE has no dispersion, and can leave a molecule unbound on those structures, which acts as a false barrier to its landing, so its kinetics means little for bulky precursors.", "network": "The steps were listed by rule: the loss of each ligand, the scissions of small fragments, chosen transfers of H and of ligands, and the ways to volatile products. A step outside that list may be faster. A metal complex or silane that any of our cycles doses is taken only in the pose in which it lands, even where a step makes it on the face. Some have a form that is lower by 0.2 to about 2 eV, so such a step can be far too slow. No step here joins C* to C2*, which can matter. ", "rates": "Harmonic transition-state theory, on the adsorbates' own modes less a saddle's lowest, with those under 50 cm⁻¹ raised to that, and ideal gases with their full entropy. There's no tunnelling, and equivalent paths count once. Diffusion and a molecule's landing in its adsorbed state are assumed to have no barrier. An atom joins or leaves a solid, with no barrier, as a bare adatom. On a flat face a lone one usually lies well above the solid, so the last ligand may leave more easily at a real step or island. A metal atom can also do so with one of the face's O, as at a kink, and in a further run with one halogen. Either can give etching, which may or may not be real. Where DFT's layers of a compound film's own elements, or of Al or Zn, gather into islands, atoms also pass straight between those and the solids, which can speed etching as well as growth, though a step's values are a lone adatom's. Other atoms first have to leave theirs.", "simulation": "Our own mean-field rate equations, with 15 sites a nm² and nothing fitted to measurements, ran from the clean face for up to 100 cycles. Residues can go on building up for thousands, so even a growth that isn't marked as still changing may later fall, or stop. By-products never return, one with a metal, Si or B but no C or H leaves no faster than its vapour pressure in that functional allows (where it isn't also a reactant, and the calculated solids and 100 Pa of O2 can make it up; RPBE's is often many powers of ten above the others', and can give false etching), and the face keeps its structure. In a cycle, residues stay on top and block the face, and a solid that their chemical potentials favour is only noted. The precursor was also run by itself, on the steps that all its cycles on this face share, and once more with its metal's carbides, nitrides, oxides and phosphides free to grow and one atomic layer of the film within reach. Any carbon of its own can also become graphite, with no barrier, in a third such run, and in no other. In those three its own O, and its N except on a nitride, are crowded as its other fragments are. No other solid has a surface of its own, so the model can miss the growth of an oxide that ends a real window. The cycles ended sooner only where they repeated exactly, or were very slow to integrate. Any others are marked as still changing if their deposit varied by over 5% plus 0.005 atoms a nm² in the last 30, unless they swing. A swing's mean can depend on the time steps. Bare foreign adatoms that are under 1e-20 a site name no solid, unless the face also holds islands of them, or bare carbon chains.", "crowding": "A fragment's binding weakens as in DFT's layers of it, or of one with the same two or more atoms other than H, and steeply beyond the densest, which a small cell can make too sharp for a large ligand. Any other, and NH3, is raised by the layer's spreading pressure times its van der Waals footprint, and if it's volatile by at most its binding. Any attraction in DFT's layers is left out, unless single atoms gather into islands. A gas with a calculated vapour pressure counts as volatile above 1e-4 Pa, a sharp switch that can itself start or stop the growth. Only this cycle's own layers lend their curves, so another cycle on this face may crowd the same fragment differently. A molecule that may lie on top of the layer takes almost no room, so one that evaporates slowly can pile up past a layer. A metal complex's saddle is raised as its reactants are, and any other by the mean of its two sides. There are no hydrogen bonds between unlike species, so NH3 and H2O are hindered too much. In 5678 of our rev-vdW-DF2 calculations of a fragment or a saddle in a layer of another, made after this rule was chosen, the mean rise was 0.52 eV, and 0.80 eV by this rule, whose mean error was 0.50 eV (77% of the rises' mean size). 40% of those layers were of O, CO, Cl or F, and 75% on pure metals. A full layer can jam, since a step's products need their whole size in it, which can give a false lack of growth. Growth can be very sensitive to those sizes: making one residue 7% smaller cut one cycle's a hundredfold, and giving fragments that differ only in H their own sizes, in place of one, moved some onsets by over 200 K, in several functionals alike. The model also assumes that H crowds only H, that bare metal atoms crowd only each other, that a co-reactant's own O, N, halogen, Si, B, Al or Zn species crowd only each other (but for O beside a halide or oxide precursor), and that all the rest crowd each other. In DFT's layers those groups do crowd each other. The assumption stands in for a real layer's defects and for reactions on top of it, so the groups' amounts can add up to more than a real face holds. One further run has a single group."}, "checks_against_measurements": ["This model missed our pass mark against published processes (70% of each outcome right, and temperatures within 50 K, better than guessing their median and 75% in order). So did an earlier version, whose cases guided its changes. It ran at its own doses, on flat faces, and is fitted to no case, but wasn't built blind to any. Growth counted, self-limited or not, at any temperature that the paper tried, unless one foreign solid stayed favoured. The figures are rev-vdW-DF2's. Its new cases are too few for a pass. Of 6 processes that grew the metal, it grew it in 3, but all of those are just old cases with one more dose. In 6 that grew an oxide or a nitride, it grew no metal, but nothing else either. For 7 precursors, its temperatures of decomposition were a mean 219 K from the published ones (42% of the absolute temperature; +162 K with its sign), or 120 K (23%; +40 K) if their carbon can become graphite, against 85 K for guessing their median. Many of the published ones are only upper bounds, and one is disputed. On the old cases, which are no test of the changes, it grew the metal in 19 of the 24 that did (RPBE in 4, and rev-vdW-DF2 in 2 if every adsorbate crowds every other), and wrongly in 3 of the 11 that didn't. It was off by 78 K (16%; +58 K) in 18 lowest reported temperatures of growth, against 47 K for guessing, and by 267 K (50%; +255 K) in 8 of decomposition, or 126 K (24%; +37 K) with graphite, against 86 K. Temperatures outside 50 to 650 °C count as those ends, and without graphite 9 of the 15 precursors didn't decompose below 650 °C. Most of the processes that grew the metal burn the ligands of Ru, Rh or Ir, and none confirms the model's growth from a chloride, or of a silicide or an aluminide.", "Against the tabulated enthalpies of 26 whole reactions of 12 precursors (halides, carbonyls and RuO₄), for each molecule of precursor, the mean absolute error was 1.57 eV (47% of the mean size) in rev-vdW-DF2, 1.59 (47%) in r²SCAN+rVV10, 1.94 (57%) in optB88-vdW and 1.76 (52%) in RPBE. Every one was too far uphill in every method, so the methods' spread doesn't show this error. VASP repeated three of them in all but RPBE, and was a further 0.05 to 0.36 eV uphill (2% to 13% of the error). In rev-vdW-DF2, 93 differences between them of over 0.3 eV (5.1 on average) were 15% off, and 95% had the right sign. So rev-vdW-DF2 missed our pass mark (0.5 eV and 15%). For 3 that burn two precursors' ligands, the mean absolute error was 5.53 eV (8.9% of the mean size) in rev-vdW-DF2, 4.46 (7.1%) in r²SCAN+rVV10, 5.67 (9.1%) in optB88-vdW and 4.88 (7.8%) in RPBE. So rev-vdW-DF2 missed our pass mark (the same).", "Against 15 barriers of small molecules on Ru, Rh, Ir and NiAl, derived from measurements (three are those of functionals that match molecular beams, one of them RPBE), the mean absolute error was 0.41 eV (46% of the mean size) in rev-vdW-DF2, 0.50 (55%) in r²SCAN+rVV10, 0.35 (39%) in optB88-vdW and 0.16 (18%) in RPBE. On average rev-vdW-DF2 put the 7 from the gas 0.56 eV (77%) too low, the 5 splittings on the surface 0.29 eV (31%) too low and the 3 recombinations 0.28 eV (22%) too high. In rev-vdW-DF2, 29 differences between them of over 0.2 eV (0.87 on average) were 58% off, and 86% had the right sign. So rev-vdW-DF2 missed our pass mark (0.2 eV and 25%, with differences under 50% off and 85% right in sign). RPBE met it. Trends between faces are barely tested. No measured case had a halogen, a precursor or a large ligand, or was on Mo or a silicide.", "Against 9 binding energies of H, O and small molecules on Ru, Rh and Ir, derived from measurements, the mean absolute error was 0.33 eV (29% of the mean size) in rev-vdW-DF2, 0.49 (43%) in r²SCAN+rVV10, 0.33 (29%) in optB88-vdW and 0.29 (25%) in RPBE. In rev-vdW-DF2, all of them were too strong. RPBE's error is mostly that of NH₃ and two alkanes, which it binds too weakly or not at all. In rev-vdW-DF2, 7 differences between them of over 0.2 eV (0.61 on average) were 25% off, and 100% had the right sign. So rev-vdW-DF2 missed our pass mark (0.2 eV and 25%, with differences under 50% off and 85% right in sign). Trends between faces are barely tested. No measured case had a halogen, a precursor or a large ligand, or was on Mo or a compound."], "this_network": {"fragments": 39, "steps": {"with a saddle": 58, "with no saddle on their lowest proposed path": 2}, "layers": 10}, "how_steps_are_given": "Each functional's list is the reaction energy and the barrier (electronic, in eV), and log10 of the rate constant per second at 200, 300 and 400 °C. All are for the bare face, and count from reactants that lie apart, so crowding changes them. A rate is the constant times each reactant's coverage, and a landing's is for one site at its dose's pressure. The bonds and the prefactor are rev-vdW-DF2's, and the prefactor goes with the electronic barrier at 300 °C. The lists of fastest steps rank only scissions, chosen transfers and desorption, and not additions or most other reverse steps, which may be faster.", "cycle": {"simulation": "rev-vdW-DF2's at 200 °C", "outcome": "self-limited growth, with solid C favoured", "its last cycle's balance for each Mo atom, to two figures, without traces but with side reactions, which an endless supply of gas can make huge": "Mo(CO)6(g) → Mo(s) + 6 CO(g)", "route": "One closed route along that cycle's net flows, for one unit of Mo. Others run beside it, so its net reaction needn't be the balance. On balance this route takes up no H2.", "net": {"reaction": "Mo(CO)6(g) → Mo(s) + 6 CO(g)", "electronic energy, and free energy at 200, 300 and 400 °C with each gas at 1 bar, in eV": {"rev-vdW-DF2": [5.08, 1.32, 0.61, -0.1], "r²SCAN+rVV10": [5.26, 1.5, 0.79, 0.09], "optB88-vdW": [5.06, 1.31, 0.59, -0.11], "RPBE": [4.55, 0.79, 0.07, -0.63]}, "agreement": "The functionals agree on the sign at 300 °C, where they differ by up to 0.72 eV, or 140% of its mean size.", "by_other_methods": {"about": "Enthalpy at 298 K, partly from measurement. The gases and the solid's free atoms are in each method, in Gaussians, with rev-vdW-DF2's vibrations. The atoms condense by their elements' measured enthalpies of sublimation (CRC Handbook, 2000), and a compound forms from its elements in rev-vdW-DF2. It has no spin–orbit coupling, whose lowering of a heavy atom would put deposition further downhill. No rate or simulation uses it. Against the tabulated enthalpies of 12 reductions of gaseous halides and oxides by H₂, the mean absolute error was 0.46 eV (20% of the mean size) in ωB97M-V, 0.55 (23%) in ωB97M(2) and 0.35 (15%) in CCSD(T). So ωB97M-V missed our pass mark (0.5 eV and 15%). On the 26 reactions by which the slabs' methods were checked, the mean absolute error was 0.72 eV (21% of the mean size) in ωB97M-V, 0.85 (25%) in ωB97M(2) and 0.32 (9.4%) in CCSD(T). On the 3 that burn ligands, the mean absolute error was 1.68 eV (2.7% of the mean size) in ωB97M-V, 1.68 (2.7%) in ωB97M(2) and 0.32 (2.1%) in CCSD(T) (on the 1 that gave a value). No scored case had Rh or Ir.", "enthalpy_at_25_°C_eV": {"CCSD(T)": 2.57, "ωB97M-V": 2.15, "ωB97M(2)": 3.05}}}, "doses": [{"dose": "Mo(CO)6", "sum": "Mo(CO)6(g) → Mo(s) + 6 CO(g)", "steps": [{"step": "Mo(CO)6(g) → Mo(CO)6*", "rev-vdW-DF2": [-5.35, 0.0, 3.7, 3.7, 3.6], "r²SCAN+rVV10": [-5.97, 0.0, 3.7, 3.7, 3.6], "optB88-vdW": [-4.94, 0.0, 3.7, 3.7, 3.6], "RPBE": [-2.4, 0.0, 3.7, 3.7, 3.6]}, {"step": "Mo(CO)6* → Mo(CO)5* + CO*", "rev-vdW-DF2": [-1.11, 0.02, 12.4, 12.5, 12.5], "r²SCAN+rVV10": [-1.24, 0.0, 12.7, 12.7, 12.7], "optB88-vdW": [-0.99, 0.02, 12.4, 12.4, 12.5], "RPBE": [-0.91, 0.01, 12.5, 12.5, 12.5], "bonds_at_the_saddle": "Mo–C 2.39 Å", "log10_prefactor": 12.6}, {"step": "Mo(CO)5* → Mo(CO)4* + CO*", "rev-vdW-DF2": [-1.05, 0.18, 10.7, 11.1, 11.4], "r²SCAN+rVV10": [-1.3, 0.07, 11.9, 12.1, 12.2], "optB88-vdW": [-1.03, 0.1, 11.6, 11.9, 12.0], "RPBE": [-1.04, 0.0, 13.0, 13.1, 13.1], "bonds_at_the_saddle": "Mo–C 2.71 Å", "log10_prefactor": 12.7}, {"step": "Mo(CO)4* → Mo(CO)3* + CO*", "rev-vdW-DF2": [-0.54, 0.51, 6.9, 7.8, 8.5], "r²SCAN+rVV10": [0.49, 7.1, 8.0, 8.6], "optB88-vdW": [-0.45, 0.56, 6.4, 7.4, 8.1], "RPBE": [-0.28, 0.71, 4.8, 6.1, 7.0], "bonds_at_the_saddle": "Mo–C 2.82 Å", "log10_prefactor": 12.3}, {"step": "Mo(CO)3* → Mo(CO)2* + CO*", "rev-vdW-DF2": [-0.2, 0.42, 8.6, 9.4, 9.9], "r²SCAN+rVV10": [-0.15, 0.44, 8.3, 9.2, 9.8], "optB88-vdW": [-0.19, 0.4, 8.8, 9.5, 10.1], "RPBE": [-0.29, 0.35, 9.3, 10.0, 10.4], "bonds_at_the_saddle": "Mo–C 3.01 Å", "log10_prefactor": 13.0}, {"step": "Mo(CO)2* → Mo(CO)* + CO*", "rev-vdW-DF2": [0.27, 5.7, 6.9, 7.8], "r²SCAN+rVV10": [0.29, 0.67, 5.5, 6.8, 7.6], "optB88-vdW": [0.29, 0.62, 6.0, 7.2, 8.0], "RPBE": [0.34, 0.6, 6.2, 7.3, 8.1], "bonds_at_the_saddle": "Mo–C 2.92 Å", "log10_prefactor": 12.6}, {"step": "Mo(CO)* → Mo* + CO*", "rev-vdW-DF2": [0.22, 0.49, 8.0, 9.0, 9.7], "r²SCAN+rVV10": [0.35, 0.66, 6.2, 7.5, 8.4], "optB88-vdW": [0.16, 0.35, 9.5, 10.2, 10.7], "RPBE": [0.07, 0.07, 12.4, 12.6, 12.8], "bonds_at_the_saddle": "Mo–C 2.79 Å", "log10_prefactor": 13.3}, {"step": "CO* → CO(g)", "times": "6", "rev-vdW-DF2": [2.23, 2.23, -7.3, -3.2, -0.4], "r²SCAN+rVV10": [2.42, 2.42, -9.3, -4.9, -1.8], "optB88-vdW": [2.12, 2.12, -6.1, -2.3, 0.4], "RPBE": [1.59, 1.59, -0.5, 2.4, 4.4], "log10_prefactor": 16.4}, {"step": "Mo* → Mo(s)", "reaction_energy_eV": {"rev-vdW-DF2": -0.52, "r²SCAN+rVV10": -0.58, "optB88-vdW": -0.5, "RPBE": -0.5}}]}]}, "competing_reactions": {"fastest_steps_of_each_reactant_and_ligand": {"Mo(CO)6*": [{"step": "Mo(CO)6* → Mo(CO)5* + CO*", "values": "as above"}, {"step": "Mo(CO)6* → Mo(CO)6(g)", "rev-vdW-DF2": [5.35, 5.35, -37.9, -27.8, -20.7], "r²SCAN+rVV10": [5.97, 5.97, -44.5, -33.2, -25.3], "optB88-vdW": [4.94, 4.94, -33.5, -24.2, -17.7], "RPBE": [2.4, 2.4, -6.5, -1.9, 1.3], "log10_prefactor": 19.3}], "H2*": [{"step": "H2* → 2 H*", "rev-vdW-DF2": [-1.09, 0.04, 13.0, 13.1, 13.1], "r²SCAN+rVV10": [-1.22, 0.01, 13.0, 13.1, 13.1], "optB88-vdW": [-1.1, 0.05, 13.0, 13.1, 13.1], "RPBE": [-1.1, 0.03, 13.0, 13.1, 13.1], "bonds_at_the_saddle": "H–H 1.11 Å", "log10_prefactor": 13.4}, {"step": "H2* → H2(g)", "rev-vdW-DF2": [0.44, 0.44, 10.3, 11.0, 11.5], "r²SCAN+rVV10": [0.57, 0.57, 8.9, 9.9, 10.5], "optB88-vdW": [0.41, 0.41, 10.6, 11.3, 11.8], "RPBE": [0.27, 0.27, 12.1, 12.5, 12.8], "log10_prefactor": 14.9}], "CO*": [{"step": "CO* → C* + O*", "rev-vdW-DF2": [-1.35, 0.55, 7.0, 7.9, 8.6], "r²SCAN+rVV10": [-1.5, 0.56, 6.8, 7.8, 8.5], "optB88-vdW": [-1.36, 0.54, 7.1, 8.0, 8.7], "RPBE": [-1.21, 0.62, 6.2, 7.3, 8.1], "bonds_at_the_saddle": "C–O 1.81 Å", "log10_prefactor": 12.8}, {"step": "CO* → CO(g)", "values": "as above"}]}, "the_precursor_alone": {"about": "One dose and purge of the precursor on the clean face at 400 °C, in rev-vdW-DF2's simulation.", "gases_given_off_less_taken_up_per_nm2": {"CO(g)": 16000, "Mo(CO)6(g)": -2700, "CO2(g)": 0.024}, "left_on_each_nm2": {"O*": 5.4, "C*": 4.0, "C2*": 0.72}, "one_of_its_routes": "Mo(CO)6(g) → Mo(s) + 6 CO(g)", "steps": [{"step": "Mo(CO)6(g) → Mo(CO)6*", "values": "as above"}, {"step": "Mo(CO)6* → Mo(CO)5* + CO*", "values": "as above"}, {"step": "Mo(CO)5* → Mo(CO)4* + CO*", "values": "as above"}, {"step": "Mo(CO)4* → Mo(CO)3* + CO*", "values": "as above"}, {"step": "Mo(CO)3* → Mo(CO)2* + CO*", "values": "as above"}, {"step": "Mo(CO)2* → Mo(CO)* + CO*", "values": "as above"}, {"step": "Mo(CO)* → Mo* + CO*", "values": "as above"}, {"step": "CO* → CO(g)", "times": "6", "values": "as above"}, {"step": "Mo* → Mo(s)", "values": "as above"}]}, "by_thermodynamics": {"about": "Each reactant's most favourable overall reaction by itself or with the film, whatever its rate, among the calculated solids and this network's gases, by rev-vdW-DF2's free energy at 300 °C.", "Mo(CO)6": {"reaction": "14 Mo(s) + Mo(CO)6(g) → 6 Mo2C(s) + 3 MoO2(s)", "electronic energy, and free energy at 200, 300 and 400 °C with each gas at 1 bar, in eV": {"rev-vdW-DF2": [-12.88, -11.18, -10.78, -10.4], "r²SCAN+rVV10": [-13.41, -11.72, -11.31, -10.93], "optB88-vdW": [-13.02, -11.33, -10.93, -10.54], "RPBE": [-7.84, -6.15, -5.75, -5.36]}, "agreement": "The functionals agree on the sign at 300 °C, where they differ by up to 5.56 eV, or 57% of its mean size."}, "H2": "none"}, "decomposition_in_the_gas": {"method": "Single points in Gaussian bases in our DFT code, on PBE0-D3(BJ) structures, for the single steps that a search with the learned potential OrbMol-v2 found likeliest. Saddles have transition-state theory's rates, and bonds that break without one a ceiling, from rejoining at every collision. The rates are for 10 Pa of the vapour in 100 Pa of N2, and are forward ones alone, so less is lost where the products rejoin. Surfaces, chains and routes of several steps aren't counted, and can be far faster. Against 5 measured rates of silanes' and aluminium alkyls' eliminations at high pressure, the rates were off by a mean factor of 18.1 in ωB97M-V, 19.8 in PBE0-D3(BJ) and 86.0 in r²SCAN-D4. As free-energy barriers, in ωB97M-V, 8 differences between them of over 0.2 eV (0.68 on average) were 29% off, and 100% had the right sign. So ωB97M-V missed our pass mark (tenfold, with differences under 50% off and 85% right in sign). No transition metal's rate was checked, nor the slowing at low pressure. These rates aren't in the simulation.", "Mo(CO)6": {"fastest_at_400_°C": "Mo(CO)6 → Mo(CO)5 + CO", "log10 of a ceiling on the calculated channels' forward rate per second at 200, 300 and 400 °C": {"ωB97M-V": [1.6, 4.4, 5.6], "PBE0-D3(BJ)": [0.0, 3.2, 5.1], "r²SCAN-D4": [0.0, 3.2, 5.1], "ωB97M(2)": [0.3, 3.5, 5.2], "CCSD(T)": [1.2, 4.1, 5.5]}}, "H2": {"fastest_at_400_°C": "H2 → 2 H", "log10 of a ceiling on the calculated channels' forward rate per second at 200, 300 and 400 °C": {"ωB97M-V": [-39.8, -31.6, -25.8], "PBE0-D3(BJ)": [-38.0, -30.1, -24.5], "r²SCAN-D4": [-39.4, -31.3, -25.6], "ωB97M(2)": [-39.8, -31.6, -25.8], "CCSD(T)": [-40.2, -31.9, -26.1]}}}}, "simulated_growth": {"about": "Simulated every 25 °C. Growth is the metal's atoms a nm² in the last cycle, and counts from 0.15. It's unlimited, as in chemical vapour deposition, if it's over 30 or if a dose of the precursor by itself still deposits over a quarter as much after 200 to 1,900 s of it, on the shared steps, which lack any traps or routes that this cycle's add. That deposit may then still be changing, by tenfold or more. What one reactant deposits otherwise is named at about that share, and etching is a net loss of the metal. Such rates assume an endless supply of gas. Self-limited growth needn't be saturated, since the cycle may clear the residues that stop a reactant by itself. A window is where growth is self-limited, the metal's share of the deposit is within 9 at.% of the film's, the precursor doesn't go on depositing with its residues, and no foreign solid is named. One is named only if it's favoured at the end of every dose (in unlimited growth, of the precursor's), among the elements and the incomplete set of compounds, nearly all binary, that were calculated. The face also has to hold over one atom a nm² of each of its foreign elements, even if only in whole ligands, so a solid may be favoured within a window too. Of several, the one that gains most for each of its atoms is named, though another may be more stable. Wherever growth passed those tests as self-limited, up to five cycles were also run with the precursor's dose 100 times as long, and likewise with that of any co-reactant with Al or Zn. The precursor's part of a deposit is its metal, and that co-reactant's is all the rest. Unless that part was then under 4.5 atoms a nm², or under 7.5 times the usual growth, whole runs followed with the dose 10 and 100 times as long, and one that swings gives its mean. A rise from one length to the next is steep if each usual dose's length adds over 0.15 atoms a nm², and over a quarter of the usual growth. Growth doesn't count as self-limited where that part passes 45 atoms a nm² (80 for the precursor on a metal, with a co-reactant of Si or B, or with one of Al or Zn where the precursor alone deposits under 0.15) with or after a steep rise, even if it then levels off. Where the hundredfold dose gave under 45, but over 13.5 and over 22.5 times the usual growth, a dose 1,000 times as long was run too, which counts only if its own rise is steep. All those runs start from the clean face, which a longer dose can poison sooner, so a rise can be missed. The amounts are given up to 400 °C, and not for the further runs. All four functionals put every checked deposition from a halide, a carbonyl or RuO4 too far uphill, by about half of its enthalpy's mean size, so a lack of growth, or etching, may be false even where they agree.", "doubt": "In the model all sites are alike, and each fragment and top has the best place that was found, so on this face every site can act as the step's edge, and the terraces have no paths of their own. The precursor's carbon has no sink in the model's main runs, so any that stays shuts the face, and limits the growth by assumption. A lack of deposition by the precursor alone, or a window's upper end, is therefore no sign that it's stable. In the other limit, if its carbon can also become graphite with no barrier, which may be too easy, the precursor alone first goes on depositing at 100 °C in rev-vdW-DF2. Only bare C atoms and chains become graphite, so any other fragments can jam the face, and delay that by over 100 K. Growth counts as self-limited at 150 to 225 °C in rev-vdW-DF2; 125 to 225 °C in optB88-vdW; 150 to 200 °C in RPBE, though it's unlimited at a lower temperature. Only thresholds tell the two apart, so it may still rise in step with the dose. Near or below the simulated amounts of C*, DFT's layers rebuild the face or react, so their saturation is unsure, and a real face may go on reacting.", "rev-vdW-DF2": {"outcomes": {"50 to 75 °C": "no growth of Mo, with solid C favoured", "100 °C": "unlimited growth, with solid C favoured", "125 °C": "unlimited growth, with solid C favoured; the precursor by itself deposits more if its residues can form Mo2C", "150 °C": "self-limited growth, with solid C favoured; the precursor by itself deposits more if its residues can form Mo2C", "175 to 225 °C": "self-limited growth, with solid C favoured", "250 to 650 °C": "unlimited growth, with solid C favoured"}, "°C": [100, 150, 200, 250, 300, 350, 400], "Mo in a cycle": [0.18, 4.4, 17, 46, 110, 490, 2500], "Mo from the precursor alone, with no sink for its carbon": [0.24, 1.0, 1.3, 24, 130, 520, 1500], "the same if its residues can form solids": [0.24, 2.9, 0.42, 0.23, 0.17, 0.13, 0.099], "Mo from the precursor alone, if its residues can form solids, and its carbon graphite, with no barrier": [0.24, 2.9, 0.42, 0.23, 0.17, 0.13, 0.099], "atoms a nm² in a cycle with longer doses of Mo(CO)6": {"150 °C": {"times as long": [1, 10, 100], "Mo": [4.4, 17, 34]}, "225 °C": {"times as long": [1, 10, 100], "Mo": [26, 59, 320]}}, "still_changing_in_the_last_cycle": "425 to 475 °C", "C left in broken ligands by its first dose": [1.9, 5.9, 6.0, 6.3, 6.0, 5.8, 5.4], "at_75_°C_where_the_cycles_give_no_growth": {"left_on_each_nm2": {"H*": 11, "O*": 2.6, "C*": 1.7, "Mo(CO)4*": 1.4}, "most_limiting_step": "CO* → CO(g), in the dose and purge of Mo(CO)6. Its barrier on the bare face is 2.23 eV. Made ten times faster both ways, it raises the growth a few cycles later from 0.043 to 0.12, the most of 8 tried that pile up no residue. Over the last 20 of 200 more cycles the mean growth is 0.13 with that haste, and 0.049 without."}}, "r²SCAN+rVV10": {"outcomes": {"50 to 125 °C": "no growth of Mo, with solid C favoured", "150 °C": "unlimited growth, with solid C favoured; the precursor by itself deposits more if its residues can form Mo2C", "175 to 200 °C": "growth, with solid C favoured; the deposit rises steeply with a longer dose of Mo(CO)6, to several layers; the precursor by itself deposits more if its residues can form Mo2C", "225 °C": "unlimited growth, with solid C favoured; the precursor by itself deposits more if its residues can form Mo2C", "250 °C": "unlimited growth, with solid C favoured", "275 to 325 °C": "unlimited growth", "350 to 650 °C": "unlimited growth, with solid C favoured"}, "°C": [100, 150, 200, 250, 300, 350, 400], "Mo in a cycle": [0.013, 0.35, 9.6, 83, 100, 230, 800], "Mo from the precursor alone, with no sink for its carbon": [0.009, 0.44, 0.4, 2.2, 38, 220, 730], "the same if its residues can form solids": [0.0077, 1.3, 14, 12, 3.7, 1.3, 0.57], "Mo from the precursor alone, if its residues can form solids, and its carbon graphite, with no barrier": [0.0077, 1.3, 14, 12, 3.7, 1.3, 0.57], "atoms a nm² in a cycle with longer doses of Mo(CO)6": {"175 °C": {"times as long": [1, 10, 100], "Mo": [1.9, 17, 130]}, "200 °C, where a longer dose's amounts are still changing": {"times as long": [1, 10, 100], "Mo": [9.6, 76, 350]}}, "still_changing_in_the_last_cycle": "250 to 350 and 500 to 525 °C", "C left in broken ligands by its first dose": [1.4, 2.5, 5.7, 5.8, 6.4, 6.3, 6.1], "at_125_°C_where_the_cycles_give_no_growth": {"left_on_each_nm2": {"H*": 11, "O*": 7.5, "C2*": 2.1, "C*": 0.33}, "most_limiting_step": "CO* → CO(g), in the dose and purge of Mo(CO)6. Its barrier on the bare face is 2.42 eV. Made ten times faster both ways, it raises the growth a few cycles later from 0.11 to 0.26, the most of 10 tried that pile up no residue. Over the last 20 of 200 more cycles the mean growth is 0.18 with that haste, and 0.089 without."}}, "optB88-vdW": {"outcomes": {"50 to 75 °C": "no growth of Mo, with solid C favoured", "100 °C": "unlimited growth, with solid C favoured; the precursor by itself deposits more if its residues can form MoO2", "125 to 225 °C": "self-limited growth, with solid C favoured; the precursor by itself deposits more if its residues can form Mo2C", "250 to 275 °C": "unlimited growth, with solid C favoured; the precursor by itself deposits more if its residues can form Mo2C", "300 to 650 °C": "unlimited growth, with solid C favoured"}, "°C": [100, 150, 200, 250, 300, 350, 400], "Mo in a cycle": [0.26, 1.4, 3.6, 27, 78, 290, 1400], "Mo from the precursor alone, with no sink for its carbon": [0.2, 0.27, 0.37, 10, 74, 300, 1300], "the same if its residues can form solids": [1.7, 35, 630, 320, 73, 20, 7.2], "Mo from the precursor alone, if its residues can form solids, and its carbon graphite, with no barrier": [1.7, 35, 630, 320, 73, 20, 7.2], "atoms a nm² in a cycle with longer doses of Mo(CO)6": {"150 °C, where a longer dose's amounts are still changing": {"times as long": [1, 10, 100], "Mo": [1.4, 2.1, 3.6]}, "175 °C": {"times as long": [1, 10, 100], "Mo": [2.0, 3.5, 9.1]}, "200 °C": {"times as long": [1, 10, 100], "Mo": [3.6, 7.6, 33]}, "225 °C": {"times as long": [1, 10, 100], "Mo": [9.4, 23, 130]}}, "still_changing_in_the_last_cycle": "150 and 450 to 500 °C", "C left in broken ligands by its first dose": [2.2, 5.7, 6.4, 6.1, 5.9, 5.9, 5.3], "at_75_°C_where_the_cycles_give_no_growth": {"left_on_each_nm2": {"H*": 10, "O*": 5.3, "C*": 1.9, "C2*": 1.7}, "most_limiting_step": "CO* → CO(g), in the dose and purge of Mo(CO)6. Its barrier on the bare face is 2.12 eV. Made ten times faster both ways, it raises the growth a few cycles later from 0.12 to 0.26, the most of 7 tried that pile up no residue. Over the last 20 of 200 more cycles the mean growth is 0.14 with that haste, and 0.081 without."}}, "RPBE": {"outcomes": {"50 to 125 °C": "unlimited growth, with solid C favoured; the precursor by itself deposits more if its residues can form Mo2C", "150 to 175 °C": "self-limited growth, with solid C favoured; the precursor by itself deposits more if its residues can form Mo2C", "225 to 650 °C": "unlimited growth, with solid Mo2C favoured"}, "°C": [100, 150, 200, 250, 300, 350, 400], "Mo in a cycle": [65, 9.5, 11, 30, 180, 300, 370], "Mo from the precursor alone, with no sink for its carbon": [12, 1.1, 1.1, 13, 98, 250, 370], "the same if its residues can form solids": [140, 7.6, 4.2, 2.7, 2.0, 1.6, 1.7], "Mo from the precursor alone, if its residues can form solids, and its carbon graphite, with no barrier": [140, 7.6, 4.2, 2.7, 2.0, 1.6, 1.7], "atoms a nm² in a cycle with longer doses of Mo(CO)6": {"150 °C, where a longer dose's amounts are still changing": {"times as long": [1, 10, 100], "Mo": [9.5, 11, 16]}, "175 °C, where a longer dose's amounts are still changing": {"times as long": [1, 10, 100], "Mo": [8.0, 12, 23]}, "200 °C, where a longer dose's amounts are still changing": {"times as long": [1, 10, 100], "Mo": [11, 19, 51]}}, "still_changing_in_the_last_cycle": "100 to 225 and 625 to 650 °C", "C left in broken ligands by its first dose": [3.9, 3.8, 5.0, 4.9, 4.8, 4.5, 3.7]}, "rev-vdW-DF2, if every adsorbate crowds every other": {"50 to 75 °C": "no growth of Mo, with solid C favoured", "100 °C": "unlimited growth, with solid C favoured", "125 to 150 °C": "unlimited growth, with solid C favoured; the precursor by itself deposits more if its residues can form Mo2C", "175 to 650 °C": "unlimited growth, with solid C favoured"}}, "one_simulated_cycle": {"about": "Cycle 100 of rev-vdW-DF2's simulation at 200 °C, on each nm². Only the largest amounts are given.", "doses": [{"dose": "Mo(CO)6", "gases_given_off_less_taken_up": {"CO(g)": 100, "Mo(CO)6(g)": -17, "H2(g)": 0.56}, "left_after_its_purge": {"O*": 8.8, "C2*": 2.1, "H*": 1.5, "C*": 0.54}}, {"dose": "H2", "gases_given_off_less_taken_up": {"H2(g)": -0.6, "C2H4(g)": 0.016}, "left_after_its_purge": {"O*": 8.8, "H*": 2.6, "C2*": 2.0, "C*": 0.56}}], "atoms_still_piling_up_in_each_cycle": {"O": 0.018}}, "simulated_window_up_to_400_°C": {"rev-vdW-DF2": "none", "r²SCAN+rVV10": "none", "optB88-vdW": "none", "RPBE": "none", "agreement": "No functional has one.", "rev-vdW-DF2, if every adsorbate crowds every other": "none", "self-limited growth, without the window's other conditions": {"rev-vdW-DF2": "150 to 225 °C", "r²SCAN+rVV10": "none", "optB88-vdW": "125 to 225 °C", "RPBE": "150 to 200 °C"}}}